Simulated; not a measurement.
{"formula": "Sc3SBr4Cl3", "space_group": "P3m1", "property": "band gap", "method": {"name": "HSE06, without phonons or spin–orbit coupling, but for the values that name the coupling", "program": "dft", "known_error": "In our tests on 150 semiconductors to which it gave 1 to 4 eV, HSE06 missed the measured gap by 0.3 eV on average, and was up to about 1 eV too narrow in ionic ones."}, "notes": ["The change that spin–orbit coupling makes to the gap is from HSE06 made self-consistent with it.", "In our tests on 16 gaps under 4 eV, HSE06 with the coupling was 0.2 eV narrower than measured on average, and it can be 1 eV narrower in an ionic crystal."], "values": {"band_gap_eV": 3.84, "gap_type": "direct", "valence_top_at": "Γ", "conduction_bottom_at": "Γ", "least_direct_gap_eV": 3.84, "band_gap_with_spin_orbit_eV": 3.7, "least_direct_gap_with_spin_orbit_eV": 3.7}, "structure": {"cell": {"a": 7.505, "c": 6.061}, "sites": [["Sc", "3d", 0.1575, 0.8425, 0], ["S", "1a", 0, 0, 0.2291], ["Br", "1b", "1/3", "2/3", 0.739], ["Br", "3d", 0.4993, 0.5007, 0.2375], ["Cl", "3d", 0.8423, 0.1577, 0.7631]], "relaxed_in": "r²SCAN+rVV10", "starting_structure": "a calculated one from the Open Quantum Materials Database"}, "ground_state": {"method": "r²SCAN+rVV10", "program": "dft", "energy_above_hull_meV_per_atom": 29, "band_gap_eV": 2.95, "magnetic_order": "none"}, "run_times": {"this_property": ["HSE06 single point with band energies, 2 runs (11 atoms): 12 s (3×3×3 k-mesh, bands at 5 k-points) and 14 s (36 k-points, bands at 3 k-points) on 16 vCPUs (AMD EPYC).", "r²SCAN+SOC single point with band energies (11 atoms, 36 k-points, with a search for the band edges over many further k-points): 6 s on 16 vCPUs (AMD EPYC).", "HSE06+SOC single point (11 atoms, 3×3×3 k-mesh): 29 s on 16 vCPUs (AMD EPYC).", "r²SCAN single point, 2 runs (11 atoms): 7 s (36 k-points) and 13 s (150 k-points) on 4 vCPUs (Intel Xeon).", "r²SCAN single point with band energies, 2 runs (11 atoms, 36 k-points): 12 s (bands at 14 k-points) and 20 s (bands at 54 k-points) on 4 vCPUs (Intel Xeon).", "Together these used 20 vCPU-minutes."]}}